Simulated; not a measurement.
{"formula": "VMn2Pd9", "space_group": "P4/mmm", "property": "electric field gradients and quadrupole couplings", "method": {"name": "r²SCAN", "program": "our DFT code", "known_error": "In our tests on 74 crystals, none a known magnet or with a U, 83 quadrupole couplings lay typically 10% from the measured ones, but small ones can be far off, and in four salts with nearly degenerate d orbitals Fe's Mössbauer splittings were mostly 1.6 to 3 times too large."}, "notes": ["The gradients are for atoms at rest. Vzz is the tensor's principal value of largest size. A coupling is the size of eQVzz/h, for the isotope's tabulated quadrupole moment Q (Stone, IAEA, INDC(NDS)-0833, 2021). A site's number counts its element's sites in the structure's order.", "The gradients are those of the magnetic state, whose order, uneven filling of the orbitals or slight distortion can give a site a gradient or an asymmetry that the structure's symmetry forbids. Where it makes a site's atoms differ, the largest is given. An NQR line leaves out the hyperfine field of that order, which would split it.", "The remaining notes are on the crystal's structure and ground state.", "r²SCAN can give a metal moments that are too large, or that the real one lacks, and can choose the wrong order."], "caution": "Some of these results are doubtful; see the notes after them.", "values": {"sites": {"V": {"Vzz_1e21_V_per_m2": -1.21, "asymmetry": 0.0, "Vzz_axis": "along c", "isotope": "51V", "quadrupole_coupling_size_MHz": 1.52, "highest_NQR_line_MHz": 0.327}, "Mn": {"Vzz_1e21_V_per_m2": 0.27, "asymmetry": 0.0, "isotope": "55Mn", "quadrupole_coupling_size_MHz": 2.17, "highest_NQR_line_MHz": 0.651}, "Pd1": {"Vzz_1e21_V_per_m2": -7.37, "asymmetry": 0.0, "isotope": "105Pd", "quadrupole_coupling_size_MHz": 118, "highest_NQR_line_MHz": 35.3}, "Pd2": {"Vzz_1e21_V_per_m2": -2.95, "asymmetry": 0.19, "isotope": "105Pd", "quadrupole_coupling_size_MHz": 47.1, "highest_NQR_line_MHz": 14.0}, "Pd3": {"Vzz_1e21_V_per_m2": -2.61, "asymmetry": 0.0, "isotope": "105Pd", "quadrupole_coupling_size_MHz": 41.6, "highest_NQR_line_MHz": 12.5}, "Pd4": {"Vzz_1e21_V_per_m2": -5.06, "asymmetry": 0.14, "isotope": "105Pd", "quadrupole_coupling_size_MHz": 80.8, "highest_NQR_line_MHz": 24.1}}}, "structure": {"cell": {"a": 3.887, "c": 11.704}, "sites": [["V", "1a", 0, 0, 0], ["Mn", "2g", 0, 0, 0.3359], ["Pd", "1c", 0.5, 0.5, 0], ["Pd", "2e", 0, 0.5, 0.5], ["Pd", "2h", 0.5, 0.5, 0.3308], ["Pd", "4i", 0, 0.5, 0.1625]], "relaxed_in": "r²SCAN", "starting_structure": "a calculated one from the Alexandria database"}, "ground_state": {"method": "r²SCAN", "program": "our DFT code", "energy_above_hull_meV_per_atom": 6, "magnetic_order": "ferrimagnetic"}, "notes_on_the_results": {"notes": ["By Löwdin's projections, V's d orbitals hold 3.67 electrons, and dxy + dx²−y² − (dxz + dyz)/2 − dz² is −0.07, with z along the axis of Vzz. These counts move charge from anions to cations, so they compare only between sites with like neighbours, and to about 0.03 electron. A positive imbalance makes Vzz more positive, but uneven p orbitals, which aren't counted, often outweigh it.", "The gradient at Pd1, Pd2, Pd3 and Pd4 is what is left of large parts that cancel. In our repeats of gradients over 0.3 × 10²¹ V/m² that passed our other checks, our DFT code's and VASP's sizes differed by over a quarter at 3 of 36 sites of Pd and 12 of 55 of Pt.", "At Mn, Pd1, Pd2, Pd3 and Pd4, a coarser mesh of k-points may change the gradient by up to a quarter, or by 0.04 × 10²¹ V/m² where it is small."]}, "run_times": {"this_property": ["Our DFT code, r²SCAN single point with electric field gradients, 2 runs (12 atoms, spin-polarised): 38 s (486 k-points) and 52 s (1,024 k-points) on 16 vCPUs (AMD EPYC).", "Our DFT code, r²SCAN single point (12 atoms, 486 k-points, spin-polarised): 40 s on 16 vCPUs (AMD EPYC).", "Together these used 35 vCPU-minutes."]}}